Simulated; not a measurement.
{"formula": "NH4Co(HCO2)Cl2", "space_group": "C2/c", "property": "lattice thermal conductivity", "of": {"temperature_K": 300}, "method": {"name": "the phonons' Boltzmann equation with three-phonon, four-phonon and isotope scattering but none by spins, and wave-like tunnelling between branches, on forces from r²SCAN+U+rVV10", "program": "The DFT code, phono3py 4.13 and FourPhonon 1.3, with our own scripts for the force constants", "known_error": "In our tests near 300 K, some in PBEsol, crystals that were too anharmonic for this method or had imaginary modes came out at 0.3 to 4 times the measured value."}, "notes": ["The crystal is taken as perfectly ordered, and any mixing of its elements on one kind of site, as in a solid solution, would usually lower the conductivity, and greatly if their masses differ widely.", "The forces are those of the antiferromagnetic state that was calculated, at 0 K. Heat that the spins carry is left out, and so is their scattering of phonons. That scattering would lower the lattice's part, above all where the spins are disordered. In our test at 300 K, MnF₂, MnO and MnTe, and NiO and Fe₂O₃ with a U, came out at 0.7 to 1.4 times their measured conductivities, but Cr₂O₃ at 3.4 times.", "Wavevectors q are in the reciprocal axes of the conventional cell.", "The remaining notes are on the crystal's structure and ground state.", "In our tests on oxides, the gap in r²SCAN with a U missed measured ones by 0.5 eV on average, and was about as often too wide as too narrow.", "r²SCAN+U+rVV10 can choose the wrong magnetic order, or give one to a crystal that really has none."], "caution": "Some of these results are doubtful; see the notes after them.", "structure": {"cell": {"a": 7.564, "b": 11.293, "c": 6.82, "beta": 108.15}, "sites": [["N", "4e", 0, 0.3223, 0.25], ["H", "4e", 0, 0.6767, 0.25], ["H", "8f", 0.0191, 0.2698, 0.3797], ["H", "8f", 0.1127, 0.3763, 0.2677], ["Co", "4a", 0, 0, 0], ["C", "4e", 0, 0.7739, 0.25], ["O", "8f", 0.0137, 0.1762, 0.5901], ["Cl", "8f", 0.2347, 0.0443, 0.3315]], "relaxed_in": "r²SCAN+U+rVV10 (U = 2.3 eV on Co)", "starting_structure": "a calculated one from the Materials Project"}, "values": {"conductivity_W_per_m_K": null}, "ground_state": {"method": "r²SCAN+U+rVV10", "program": "dft", "energy_above_hull_meV_per_atom": 51, "magnetic_order": "antiferromagnetic"}, "notes_on_the_results": {"notes": ["Those differ slightly, which adds to the error of any difference between the runs, and can by itself fail a check.", "The conductivity isn't settled, since the calculation gives its phonons a mean width of 75.3% of their frequencies, counting none as over 100%, which is too wide for the method, whose limit is 8%. That width may be the method's error, since the crystal has stiff bonds, with phonons up to 3427 cm⁻¹, and where such bonds swing, as in a molecular ion, this method can overstate four-phonon scattering. Without four-phonon scattering, whose calculated rates are unsure once they are so high, the mean width would be 4.9%. The fitted force constants give no imaginary phonon.", "Much of the heat would pass by tunnelling between modes, which this method overestimates in a crystal of weakly bound layers, chains or molecules. The solution itself came to 1.88 W/(m K), as a mean over directions. That and the figures below may be far off, and count as no values. In our tests, crystals that were too anharmonic mostly came out at 0.4 to 0.9 times their measured conductivities, but CuI at 4 times. The force constants were fitted to the forces in 70 randomly displaced supercells, with Born charges found by perturbation theory with PBEsol+U, on the crystal as relaxed in that, with a U of 3.32 eV on Co.", "By direction, the solution came to 2.07 W/(m K) along a, 2.05 along b and 1.63 along c, and its principal values are 1.50, 2.05 and 2.09. The lowest lies 10° from the normal to a and b. The lowest isn't settled, since much of it is tunnelling between modes, which this method overestimates across weakly bound layers or chains. The middle principal value, 2.05, may be too high, since 96% of it is tunnelling between modes, which this method overestimates across weakly bound chains or molecules.", "The heat capacity is 1.98 MJ/(m³ K). In displacements as large as classical thermal motion's, the cubic forces are 15% of the harmonic ones. The strongest bonds set that figure, which says little of a loosely held atom. Over all the modes, most of which carry little heat, the phonons' widths are on average 75.3% of their frequencies, and would be 4.9% without four-phonon scattering. Four-phonon collisions make 83% of the scattering of those that carry the heat.", "Half of the heat is carried by phonons below 45 cm⁻¹, and nine tenths below 104, in a spectrum that reaches 3427 and whose widest gap runs from 1742 to 3037. Half is carried by free paths of over 1.7 nm, in modes that hold 0.67% of the heat capacity. Half is carried by phonons that are faster than 2.3 km/s, and half by those that live longer than 0.73 ps. These medians follow whichever modes still carry the heat, so more scattering can raise them.", "By frequency, in steps of 20 cm⁻¹ from zero, the shares of the heat are 9, 26, 44, 6, 5, 2, 1, 1, 2 and 1%, with 4% above 200. By branch, counted from the lowest at each wavevector, the first 6 carry 23, 19, 5, 37, 3 and 3%, and the other 66 together 11%.", "These are the 8 modes with the largest shares of the heat on this mesh of 210 wavevectors, each with its number of equivalent wavevectors, its frequency, speed and lifetime, and their joint share: branch 4 at q = (0, 0, 1/7), ×2, 45 cm⁻¹, 6.0 km/s, 2.0 ps, 10.0%; branch 4 at q = (1/5, 0, −1/7), ×2, 47 cm⁻¹, 5.5 km/s, 0.91 ps, 4.7%; branch 4 at q = (1/5, 0, 0), ×2, 28 cm⁻¹, 2.7 km/s, 3.5 ps, 4.6%; branch 4 at q = (1/5, 0, 1/7), ×2, 52 cm⁻¹, 4.9 km/s, 1.4 ps, 4.3%; branch 1 at q = (0, 0, 1/7), ×2, 15 cm⁻¹, 2.1 km/s, 6.2 ps, 3.6%; branch 4 at q = (0, 1/3, 0), ×2, 42 cm⁻¹, 3.9 km/s, 1.1 ps, 3.5%; branch 4 at q = (1/5, 1/3, 0), ×4, 53 cm⁻¹, 3.5 km/s, 0.64 ps, 2.5%; branch 2 at q = (0, 1/3, 1/7), ×4, 34 cm⁻¹, 2.7 km/s, 0.87 ps, 2.1%. The modes nearest Γ also stand for the longer waves that the mesh misses, so their shares, and those of the lowest frequencies, depend on the mesh. The four-phonon rates are sampled at random, so the lifetime and share of a mode that is scattered mostly that way can be far off.", "It would be 59% higher without four-phonon scattering, the same with one isotope of each element, and the same by relaxation times, which treat every collision as resisting the flow. Tunnelling between modes gives 92% of it, or 1.7 W/(m K), which is left out of the shares of the heat above. In grains of 100 nm, whose walls scatter every phonon, it is 1.87 W/(m K), or 99% as much. That includes 1.7 W/(m K) of tunnelling, which was calculated again with the walls' scattering added to the modes' widths. Of the heat in those grains, tunnelling aside, half is carried below 45 cm⁻¹ and nine tenths below 105, and the lowest three branches carry 47%. Tunnelling isn't calculated again for the mean values without four-phonon scattering and with one isotope of each element, but is held at 1.7 W/(m K).", "By the fitted force constants, the lowest optical mode at Γ is 14 cm⁻¹, with 49% of its kinetic energy on Cl, 30% on O and 12% on C; and the lowest mode of the waves that double the cell, at q = (1/2, 1/2, 0), is 24 cm⁻¹, with 35% of its kinetic energy on Cl, 33% on Co and 18% on O. Under 40 cm⁻¹ the fit can be off by tens of cm⁻¹, and can hide a weak instability. A mode can be low because its atoms are heavy, so these shares needn't show which atom is held most loosely.", "At 300 K its phonons are strongly damped. Heat then also shifts their frequencies, which is left out, and can change the value by a third or more. The widths and the four-phonon share may be too high, and the conductivity too low, since the crystal has stiff bonds, with phonons up to 3427 cm⁻¹, and where such bonds swing, as in a molecular ion, this method can overstate four-phonon scattering. Hydrogen's zero-point motion is large, and its effect on the force constants is left out. In our test, r²SCAN gave LiH 1.5 times its measured conductivity, and NaH 3 times a pressed pellet's.", "In its harmonic spectrum, by frozen waves, a mode at Γ or on the zone's boundary is too soft, beside the calculation's noise, to be sure of its frequency or that it's real."]}, "run_times": {"this_property": ["Drawing of randomly displaced supercells: 2 s on 4 vCPUs (AMD EPYC).", "r²SCAN+U+rVV10 single point, 73 runs (spin-polarised): from 14 s (72 atoms, 4 k-points) to 2.4 min (120 atoms, 4 k-points) on 16 vCPUs, summing to 46 min.", "r²SCAN+U+rVV10 single point (120 atoms, 4 k-points, spin-polarised): 8.4 min on 16 vCPUs (AMD EPYC).", "PBEsol+U single point, 4 runs (24 atoms, spin-polarised): from 9 s (24 k-points, light settings) to 20 s (36 k-points) on 4 vCPUs (AMD EPYC), summing to 57 s.", "PBEsol+U search for the lowest filling of the orbitals, 2 runs (24 atoms, 12 k-points, spin-polarised, light settings): 16 to 67 s each on 4 vCPUs (AMD EPYC).", "PBEsol+U relaxation, 3 runs (24 atoms, spin-polarised): from 11 s (36 k-points, 2 steps) to 27 s (36 k-points, 11 steps) on 16 vCPUs (AMD EPYC), summing to 59 s.", "PBEsol+U single point with band energies, 2 runs (24 atoms, 144 k-points, spin-polarised): 20 s (bands at 36 k-points) and 30 s (bands at 133 k-points) on 16 vCPUs (AMD EPYC).", "PBEsol+U DFPT permittivity and Born charges with their ground state (24 atoms, 60 k-points, further k-points of its own for the field's response, spin-polarised): 2.7 min on 16 vCPUs (AMD EPYC).", "phono3py and FourPhonon, phonon Boltzmann transport with three-phonon scattering and randomly sampled four-phonon processes, after a fit of force constants to given forces (24 atoms, 210 three-phonon q-points): 5.9 min on 16 vCPUs (Intel Xeon).", "Together these used 17 vCPU-hours."]}}